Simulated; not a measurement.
{"formula": "CrOCl", "space_group": "Pmmn", "property": "relaxed structure and ground state", "method": {"name": "optB88-vdW", "program": "VASP 6.6.1", "in_general": "The crystal is relaxed with density functional theory in VASP, a plane-wave PAW code, using optB88-vdW, a nonlocal van der Waals functional, with spin. DFT starts from a learned potential's guess (PET-MAD or PET-OMat) where that lies near the starting structure, and from the starting structure too where the guess goes far. A few collinear magnetic orders are tried wherever a moment survives, and the relaxation keeps the starting symmetry unless such an order lowers it. All this is at 0 K, for perfectly ordered crystals, without zero-point energy, spin–orbit coupling or a Hubbard U. VASP gives the energies, forces and stresses, and our own optimiser moves the atoms and the cell, with the stress corrected for the finite cutoff.", "caveats": ["This functional's exchange is a GGA's, which makes a magnetic insulator's gap far too narrow, or closes it. In our test rev-vdW-DF2 gave NiCl₂ 1.0 eV, where HSE06 gave 4.2."]}, "notes": ["This functional's exchange is a GGA's, which makes a magnetic insulator's gap far too narrow, or closes it. In our test rev-vdW-DF2 gave NiCl₂ 1.0 eV, where HSE06 gave 4.2."], "caution": "Some of these results are doubtful; see the notes after them.", "values": {"volume_Å3_per_atom": 15.86, "density_g_per_cm3": 3.61, "formation_energy_eV_per_atom": -1.833, "band_gap_eV": 1.27, "least_direct_gap_eV": 1.33, "magnetic_order": "antiferromagnetic", "net_spin_moment_μB_per_formula_unit": 0.0, "largest_atomic_spin_moment_μB": 2.36}, "structure": {"origin_choice": 2, "cell": {"a": 3.182, "b": 3.869, "c": 7.731}, "sites": [["Cr", "2a", 0.25, 0.25, 0.1097], ["O", "2b", 0.25, 0.75, 0.0556], ["Cl", "2b", 0.25, 0.75, 0.6707]], "relaxed_in": "optB88-vdW", "starting_structure": "a calculated one from the Materials Project", "before_relaxation": {"space_group": "Pmmn", "origin_choice": 2, "cell": {"a": 3.19, "b": 3.867, "c": 7.952}, "sites": [["Cr", "2a", 0.25, 0.25, 0.106], ["O", "2b", 0.25, 0.75, 0.0522], ["Cl", "2b", 0.25, 0.75, 0.6814]]}}, "notes_on_the_results": {"notes": ["Relaxed CrOCl: space group Pmmn, 6 atoms in the primitive cell, 15.86 Å³ per atom, 3.61 g/cm³", "Neighbours: Cr has 4 O (2 at 1.98 and 2 at 2.04 Å) and 2 Cl at 2.33 Å [CrO₄Cl₂ octahedron, angles 82 to 102°]. O has 4 Cr (2 at 1.98 and 2 at 2.04 Å). Cl has 2 Cr at 2.33 Å (86° apart). The shortest Cr–Cr distance is 3.02 Å.", "The strongest bonds, judged by their lengths, form layers, and the shortest contact between those is Cl–Cl at 3.64 Å.", "Formation energy: −1.833 eV per atom, from antiferromagnetic bcc Cr (space group Im-3m), O₂ molecules and Cl₂ molecules.", "Magnetism: antiferromagnetic, with no net moment. Spins are opposed in half of the Cr–Cr pairs at 3.02 Å and in all at 3.18 Å. The spins form alternating (102) layers, 2.5 Å apart. The pairs that O bridges at over 140° are Cr–O–Cr at 3.87 Å (156°), all parallel. The moments within atomic spheres, whose radii are about 0.4 of each atom's shortest bond and so grow with it, are Cr ±2.36 μB.", "This is the lowest state found from ten collinear starts. On the structure relaxed from parallel spins, rougher runs with fewer k-points give the states these energies in meV per Cr, by the share of Cr–Cr pairs that are opposed: 1/4 at 3.03 Å, none at 3.86 Å and 1/4 at 6.53 Å, −2.7; this order (half at 3.03 Å, none at 3.86 Å and half at 6.53 Å), −2.2; parallel, 0; none at 3.03 Å, none at 3.86 Å and all at 6.53 Å, +0.9; half at 3.03 Å, all at 3.86 Å and half at 6.53 Å, +26. With each relaxed and with the full k-points, this state lies 5.3 meV per Cr below parallel spins. The order that is lowest in the list ends 0.8 meV per Cr above this one. The list leaves out further states, from +5.7 up.", "By our own fit to the orders' energies, the couplings compete. So a non-collinear order, which this search leaves out, is likely to be lower.", "This order strains the crystal by up to 0.2% and shifts atoms by up to 0.01 Å, which is averaged out in the structure above.", "Band gap (optB88-vdW): 1.27 eV, indirect. The least direct gap is 1.33 eV. That is in the zone of the magnetic cell, which is twice as large as the crystal's primitive cell and folds its bands."]}, "run_times": {"this_calculation": ["VASP, optB88-vdW single point, 14 runs: from 19 s (6 atoms, 80 k-points, light settings) to 1.7 min (12 atoms, 40 k-points, spin-polarised, light settings) on 16 vCPUs, summing to 13 min.", "VASP, optB88-vdW single point, 2 runs (24 atoms, spin-polarised, light settings): 2.6 min (24 k-points) and 3.2 min (32 k-points) on 32 vCPUs (AMD EPYC).", "The learned potential PET-OMat, finite-difference Hessian to precondition DFT's relaxation, 9 runs: from 7 s (6 atoms) to 11 s (24 atoms) on 4 vCPUs (AMD EPYC), summing to 85 s.", "VASP, optB88-vdW relaxation, 8 runs (spin-polarised): from 2.1 min (6 atoms, 108 k-points, 3 steps) to 9.6 min (12 atoms, 120 k-points, 3 steps) on 16 vCPUs, summing to 36 min.", "VASP, optB88-vdW relaxation, 2 runs (24 atoms, spin-polarised): 9.6 min (16 k-points, 4 steps) and 17 min (60 k-points, 3 steps) on 32 vCPUs (AMD EPYC).", "VASP, optB88-vdW single point with band energies (12 atoms, 120 k-points, bands at 164 k-points, spin-polarised): 11 min on 16 vCPUs (AMD EPYC).", "Together these used 33 vCPU-hours."]}}